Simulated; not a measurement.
{"formula": "Na2AgPaSe4", "space_group": "P2/m", "property": "relaxed structure and formation energy", "method": {"name": "r²SCAN+rVV10", "program": "dft", "known_error": "On compounds of Pa to Cm in our tests, with or without rVV10, it missed over 50 measured formation enthalpies by 0.07 to 0.08 eV per atom and 147 volumes by 2.2% on average. Its competing phases and elements may have used any of our builds. Put on one zero, their energies agreed within 0.13 meV per atom in nine of ten, but about one magnetic run in fifty ended in another state."}, "notes": ["A learned potential took the relaxation's first steps, and DFT finished it. No distortion of lower symmetry was looked for, except any that an order of spins or orbitals brings, so the crystal may be unstable against one.", "The values with spin–orbit coupling rest on a further run, with no atom moved. All the others leave it out. With Pa to Cm we haven't tested the coupling's effect on the formation energy against measurement, and it can differ much between functionals and between programs.", "The hull is built from a list of measured and predicted phases of these elements, in the same method. Most of those were relaxed by a learned potential and then loosely by DFT, which in a few left the potential's cell as it was.", "In our tests the cohesive energies of 22 transition metals missed by 0.4 eV per atom on average, and a compound carries its elements' errors in proportion.", "In our tests the cohesive energies of Th to Cm missed by up to 1 eV per atom.", "A label such as Na1 counts that element's sites, in the structure's order.", "The formation energy is relative to bcc Na, fcc Ag, tetragonal Pa and trigonal Se.", "Our list of phases has no other structure of this formula, so none was compared.", "Few compounds of Pa have been made, so a missing competing phase is likelier than usual.", "Protactinium has no stable isotope, so this crystal is radioactive.", "r²SCAN+rVV10 puts Cu's and Ag's filled d levels too high, so such a compound's gap is typically 0.6 to 1.1 eV too narrow, and can close.", "With spin–orbit coupling a gap in r²SCAN+rVV10 is usually too narrow, so it needn't be nearer the real one than the gap without."], "caution": "Some of these results are doubtful; see the notes after them.", "structure": {"cell": {"a": 6.777, "b": 4.189, "c": 7.265, "beta": 108.7}, "sites": [["Na", "1a", 0, 0, 0], ["Na", "1e", 0.5, 0.5, 0], ["Ag", "1f", 0, 0.5, 0.5], ["Pa", "1g", 0.5, 0, 0.5], ["Se", "2m", 0.2571, 0, 0.7314], ["Se", "2n", 0.2635, 0.5, 0.2682]], "relaxed_in": "r²SCAN+rVV10", "before_relaxation": {"source": "a calculated one from the Alexandria database", "space_group": "P2/m", "cell": {"a": 6.863, "b": 4.235, "c": 7.391, "beta": 108.61}, "sites": [["Na", "1a", 0, 0, 0], ["Na", "1e", 0.5, 0.5, 0], ["Ag", "1f", 0, 0.5, 0.5], ["Pa", "1g", 0.5, 0, 0.5], ["Se", "2m", 0.2571, 0, 0.728], ["Se", "2n", 0.2676, 0.5, 0.272]]}}, "values": {"formation_energy_eV_per_atom": -1.226, "energy_above_hull_meV_per_atom": 37, "cohesive_energy_eV_per_atom": 4.11, "band_gap_eV": 0.56, "gap_is_direct": true, "least_direct_gap_eV": 0.56, "density_g_per_cm3": 5.96, "volume_Å3_per_atom": 24.42, "magnetic_order": "none", "formation_energy_with_spin_orbit_eV_per_atom": -1.233, "band_gap_with_spin_orbit_eV": 0.38, "least_direct_gap_with_spin_orbit_eV": 0.38, "dimensions_of_bonding": 3, "is_polar": false, "nearest_neighbours_Å": {"Pa–Se": 2.7, "Ag–Se": 2.82, "Na–Se": 2.89}, "neighbours": {"Na1": "6 Se (2 at 3.00 and 4 at 3.02 Å) [NaSe₆ octahedron, angles 86 to 94°]", "Na2": "6 Se (2 at 2.89 and 4 at 2.97 Å) [NaSe₆ octahedron, angles 82 to 98°]", "Ag": "6 Se (2 at 2.82 and 4 at 2.89 Å) [AgSe₆ octahedron]", "Pa": "6 Se (2 at 2.70 and 4 at 2.84 Å) [PaSe₆ octahedron, angles 85 to 95°]", "Se1": "1 Pa at 2.70 Å, 2 Ag at 2.89 Å and 3 Na (2 at 2.97 and 1 at 3.00 Å)", "Se2": "1 Ag at 2.82 Å, 2 Pa at 2.84 Å and 3 Na (1 at 2.89 and 2 at 3.02 Å)"}, "shortest_distances_of_other_pairs_Å": {"Na–Na": 3.98, "Ag–Pa": 3.98}, "lowest_mixture_of_other_formulas": [{"formula": "Na3PaSe4", "space_group": "P2/c", "share_of_atoms": 0.667, "formation_energy_eV_per_atom": -1.528, "structure_is_by_analogy": true}, {"formula": "AgPaSe3", "space_group": "Cmcm", "share_of_atoms": 0.208, "formation_energy_eV_per_atom": -1.1, "structure_is_from": "our own calculations"}, {"formula": "Ag2Se", "space_group": "P2_12_12_1", "share_of_atoms": 0.125, "formation_energy_eV_per_atom": -0.125, "structure_is_from": "the Materials Project"}], "energy_above_that_mixture_meV_per_atom": 37}, "notes_on_the_results": {"notes": ["With a gap as narrow as this crystal's, r²SCAN+rVV10 can put the wrong valley lowest, as it does in Ge.", "Through its 6 Se, Na1 shares edges with 6 Na, 4 Ag and 2 Pa, and corners with 6 Pa. Through its 6 Se, Na2 shares edges with 6 Na, 2 Ag and 4 Pa, and corners with 6 Ag. Through its 6 Se, Ag shares edges with 6 Na, 2 Ag and 4 Pa, and corners with 6 Na. Through its 6 Se, Pa shares edges with 6 Na, 4 Ag and 2 Pa, and corners with 6 Na.", "No moments survive from a start with parallel spins.", "The band gap is direct, at the zone-boundary point k = (0.5, 0.5, −0.5). Here k is in the reciprocal axes of the conventional cell.", "Spin–orbit coupling changes the gap by at most a third, and on average narrows the direct gaps by under a third of the least one, so the bands are taken not to be inverted by it."]}, "run_times": {"relaxation_and_ground_state": ["The learned potential PET-MAD, first guess at the structure, which DFT may not use (8 atoms): 18 s on 4 vCPUs (Intel Xeon).", "r²SCAN+rVV10 single point, 3 runs (8 atoms): from 17 s (60 k-points) to 38 s (200 k-points) on 4 vCPUs (Intel Xeon), summing to 73 s.", "r²SCAN+rVV10 single point (8 atoms, 256 k-points): 12 s on 16 vCPUs (Intel Xeon).", "r²SCAN+rVV10 relaxation (8 atoms, 96 k-points, 7 steps): 15 s on 16 vCPUs (Intel Xeon).", "r²SCAN+rVV10 single point with band energies (8 atoms, 120 k-points, bands at 209 k-points): 21 s on 16 vCPUs (Intel Xeon).", "r²SCAN+rVV10 single point with band energies, 2 runs (8 atoms, 120 k-points): 18 s (bands at 11 k-points) and 32 s (bands at 24 k-points) on 4 vCPUs (Intel Xeon).", "r²SCAN+rVV10+SOC single point with band energies, 2 runs (8 atoms, 60 k-points): 10 s (bands at 12 k-points) and 12 s (with a search for the band edges over many further k-points) on 16 vCPUs.", "Together these used 28 vCPU-minutes."]}}